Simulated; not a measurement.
{"reaction": "MoF5(OiPr) → MoF5 + OiPr", "what": "Loss of OiPr from pentafluoro(isopropoxo)molybdenum as a radical, in the gas", "ligands": {"OiPr": "isopropoxo"}, "about": "Each species is calculated as one uncharged molecule in vacuum, in its lowest form found, whatever its form in a real solid, liquid or vapour. Molecules are chosen to fill series, and some have never been made.", "series": ["Loss of X from MoF5X as a radical, in the gas", "Loss of OiPr from Mo(OiPr)Z5 as a radical, in the gas"], "method": {"program": "The DFT code, in Gaussian basis sets, with all electrons and scalar relativity (X2C).", "structures": "Shapes, conformers and spins were searched with the learned potential OrbMol-v2. The lowest few of each spin were then relaxed in PBE0-D3(BJ), which also gave the harmonic vibrations. That used x2c-TZVPPall on C and H, and the energies' basis on other atoms.", "energies": "Single points on those structures, each with a search for lower electronic states, in x2c-TZVPPall (quadruple zeta from K on) with added diffuse functions, and with no counterpoise correction. Open shells are unrestricted, and so is a singlet where that lowers it. Each species has the spin that is lowest in ωB97M-V, which is the main method. ωB97M(2) is a double hybrid. Its second-order term can fail badly for a partly filled d shell, above all in the first row.", "CCSD(T)": "On restricted Hartree–Fock orbitals, in x2c-TZVPPall, plus MP2's change on going to x2c-QZVPPall with added diffuse functions. Hf to Hg instead have cc-pwCVTZ-PP and cc-pwCVQZ-PP, with core potentials. The valence is correlated, with any shells just under it, and the rest is frozen. It isn't extrapolated to a complete basis.", "thermal_terms": "An ideal gas at 1 bar, of rigid rotors with PBE0-D3(BJ)'s unscaled harmonic vibrations. The entropy of modes under about 100 cm⁻¹ is damped by Grimme's formula. Only one conformer counts, so entropies and free energies of floppy molecules are rough. All the methods share these terms, and the spin–orbit shift.", "charges_and_bond_orders": "Intrinsic charges and spin populations come from the DFT code's own form of intrinsic atomic orbitals, and bond orders are Wiberg–Mayer indices in similar orbitals.", "spin_orbit_coupling": "Its shift is that of self-consistent two-component PBE0, in a triple-zeta basis with spin–orbit core potentials on heavy atoms. A light degenerate radical has its first-order lowering instead, and a free F, Cl or Br atom has its hydride's shift plus that lowering (an atom's from the DFT code's built-in PBE atom)."}, "check_against_measurements": "This reaction counts as unchecked, as the check had too few cases like it. On 30 measured transition metals' bond enthalpies (nearly all to F, Cl or methyl, and none of them to Zr or Hf), ωB97M-V is off by a mean of 18 kJ/mol (4.8%), and passes the marks that were set beforehand.", "check_of_the_search": "Of 139 random reactions that were searched again, with 2.5 times the effort and other random starts, 0 of 263 species and 2 of 32 saddles came out over 4 kJ/mol lower. The largest fall in a barrier was 41 kJ/mol (13%). The reaction enthalpies moved by a mean of 0.1 kJ/mol (0.04%). That leaves out 1 whose repeat hadn't ended.", "doubts": ["Some of these results are doubtful; see the notes after them."], "products_less_reactants": {"enthalpy_at_298_K_kJ_per_mol": {"ωB97M-V": 255.8, "PBE0-D3(BJ)": 265.2, "r²SCAN-D4": 302.1, "ωB97M(2)": 289.8, "CCSD(T)": 286.7}, "agreement": "The 5 values agree on its sign. They span 46 kJ/mol, or 18% of ωB97M-V's.", "its_parts_kJ_per_mol": {"ωB97M-V electronic energy": 268.9, "spin–orbit shift": -1.3, "PBE0-D3(BJ) zero-point energy": -13.7, "heating to 298 K": 1.9}, "PBE0-D3(BJ)_entropy_at_298_K_J_per_mol_K": 196, "ωB97M-V_Gibbs_energy_at_1_bar_kJ_per_mol": {"298 K": 198, "500 K": 157, "700 K": 116}, "D3(BJ)_dispersion's_part_of_PBE0's_value_kJ_per_mol": 13.0}, "the_broken_bond_in_PBE0-D3(BJ)": {"ligand": "OiPr", "distances_Å": {"Mo–O": 1.789}, "bond_order": 1.18, "relaxed_force_constant_N_per_m": 503, "ligand's_intrinsic_charge_e": -0.06, "ligand's_Bader_charge_e": -0.27, "electronic_energy_to_part_the_unrelaxed_fragments_kJ_per_mol": 395, "their_relaxation_afterwards_kJ_per_mol": {"the rest": -108, "the ligand": -8}}, "ceilings_on_the_rate": {"method": "A rough ceiling, as no path was searched: the equilibrium constant, times the rate at which the two products would rejoin if every collision of hard spheres 5 Å across did so, and at most kT/h. A barrier to rejoining, a change of spin or the need to line up makes the real rate lower, perhaps by powers of ten. It's the forward rate alone, in the high-pressure limit, so a small molecule at a reactor's pressure can be far slower, and a surface far faster. The rates aren't checked against measurements, and an error of 10 kJ/mol changes one 8-fold at 300 °C. The methods share their entropies, whose error can be tenfold too, and isn't in the spread.", "200 °C": {"log10_of_the_rate_per_s": {"ωB97M-V": -8.1, "PBE0-D3(BJ)": -9.2, "r²SCAN-D4": -13.2, "ωB97M(2)": -11.9, "CCSD(T)": -11.5}, "spread_across_methods_in_powers_of_ten": 5.1, "in_ωB97M-V": {"set_by": "the products' parting", "ΔH_kJ_per_mol": 254, "log10_of_the_prefactor_of_exp(−ΔH/RT)_per_s": 20.0}}, "300 °C": {"log10_of_the_rate_per_s": {"ωB97M-V": -3.2, "PBE0-D3(BJ)": -4.1, "r²SCAN-D4": -7.4, "ωB97M(2)": -6.3, "CCSD(T)": -6.0}, "spread_across_methods_in_powers_of_ten": 4.2, "in_ωB97M-V": {"set_by": "the products' parting", "ΔH_kJ_per_mol": 253, "log10_of_the_prefactor_of_exp(−ΔH/RT)_per_s": 19.9}}, "400 °C": {"log10_of_the_rate_per_s": {"ωB97M-V": 0.2, "PBE0-D3(BJ)": -0.5, "r²SCAN-D4": -3.3, "ωB97M(2)": -2.4, "CCSD(T)": -2.1}, "spread_across_methods_in_powers_of_ten": 3.6, "in_ωB97M-V": {"set_by": "the products' parting", "ΔH_kJ_per_mol": 252, "log10_of_the_prefactor_of_exp(−ΔH/RT)_per_s": 19.8}}}, "species": [{"species": "MoF5(OiPr)", "name": "pentafluoro(isopropoxo)molybdenum", "formula": "C3H7F5MoO", "spin": "singlet", "starts_relaxed": {"by the learned potential": 32, "by DFT, until clearly higher": 3}, "in_PBE0-D3(BJ)": {"bonds_to_the_centre": [{"ligand": "F", "count": 1, "distances_Å": {"Mo–F": 1.854}, "bond_order": 0.74, "relaxed_force_constant_N_per_m": 385, "ligand's_intrinsic_charge_e": -0.46}, {"ligand": "F", "count": 4, "distances_Å": {"Mo–F": 1.838}, "bond_order": 0.77, "relaxed_force_constant_N_per_m": 414, "ligand's_intrinsic_charge_e": -0.44}, {"ligand": "OiPr", "count": 1, "distances_Å": {"Mo–O": 1.789}, "bond_order": 1.18, "relaxed_force_constant_N_per_m": 503, "ligand's_intrinsic_charge_e": -0.06}], "angles_degrees": {"F–Mo–F": [84, 87, 88, 92, 94, 173, 178], "F–Mo–O": [85, 93, 97, 169]}, "centre's_charge_e": {"intrinsic": 2.24, "Bader": 3.21}, "dipole_moment_D": 5.6, "highest_filled_level_eV": -10.07, "orbital_gap_eV": 5.59, "zero_point_energy_kJ_per_mol": 290.7, "entropy_at_298_K_J_per_mol_K": 467, "strongest_harmonic_infrared_bands_[cm⁻¹,km/mol]": [[673, 81], [711, 634], [725, 270], [1038, 283], [1132, 120]], "atoms_Å": "Mo 0.000 0.000 0.000; F 1.466 -1.107 0.249; F -0.893 -0.768 1.410; F 0.869 0.954 -1.309; F -1.429 1.124 -0.213; F 0.837 1.081 1.224; C -1.381 -3.465 -1.427; C -0.280 -2.494 -1.788; C -0.133 -2.251 -3.273; O -0.552 -1.251 -1.155; H -1.153 -4.442 -1.855; H -1.467 -3.572 -0.346; H -2.337 -3.126 -1.827; H 0.675 -2.821 -1.359; H 0.647 -1.516 -3.472; H -1.072 -1.894 -3.698; H 0.139 -3.186 -3.765"}}, {"species": "MoF5", "name": "molybdenum pentafluoride", "formula": "F5Mo", "spin": "doublet", "⟨S²⟩_in_ωB97M-V": 0.752, "starts_relaxed": {"by the learned potential": 16, "by DFT, until clearly higher": 6}, "in_PBE0-D3(BJ)": {"bonds_to_the_centre": [{"ligand": "F", "count": 2, "distances_Å": {"Mo–F": 1.809}, "bond_order": 0.88, "relaxed_force_constant_N_per_m": 308, "ligand's_intrinsic_charge_e": -0.41}, {"ligand": "F", "count": 2, "distances_Å": {"Mo–F": 1.863}, "bond_order": 0.75, "relaxed_force_constant_N_per_m": 431, "ligand's_intrinsic_charge_e": -0.48}, {"ligand": "F", "count": 1, "distances_Å": {"Mo–F": 1.789}, "bond_order": 0.9, "relaxed_force_constant_N_per_m": 513, "ligand's_intrinsic_charge_e": -0.38}], "angles_degrees": {"F–Mo–F": [89, 90, 91, 111, 124, 178]}, "centre's_charge_e": {"intrinsic": 2.16, "Bader": 2.9}, "centre's_intrinsic_spin_population": 0.84, "dipole_moment_D": 0.72, "highest_filled_level_eV": -8.03, "orbital_gap_eV": 3.21, "zero_point_energy_kJ_per_mol": 29.0, "entropy_at_298_K_J_per_mol_K": 363, "strongest_harmonic_infrared_bands_[cm⁻¹,km/mol]": [[218, 48], [236, 8], [660, 242], [703, 349], [776, 226]], "atoms_Å": "Mo 0.000 0.000 0.000; F -1.335 -0.711 -0.993; F 1.244 -0.888 -1.066; F 0.786 1.570 -0.342; F -1.269 0.837 1.077; F 0.437 -1.081 1.383"}}, {"species": "OiPr", "name": "isopropoxyl radical", "formula": "C3H7O", "smiles": "CC(C)[O]", "spin": "doublet", "⟨S²⟩_in_ωB97M-V": 0.754}], "notes_on_the_results": {"doubts": ["ωB97M-V's reaction energy is 31 kJ/mol below CCSD(T)'s 300 (both electronic), so the main value is unsure."]}, "run_times": ["search over shapes, conformers and spins, with the learned potential OrbMol-v2, 3 runs (6 to 17 atoms): 14 to 140 s each on 4 vCPUs (AMD EPYC, Intel Xeon).", "PBE0-D3(BJ) relaxations and vibrations, in the DFT code (17 atoms): 575 s on 8 vCPUs (AMD EPYC).", "single points in four functionals, with PBE0's charges and bond orders, in the DFT code (17 atoms): 98 s on 8 vCPUs (AMD EPYC).", "PBE0-D3(BJ) relaxations and vibrations, in the DFT code, 2 runs (6 to 11 atoms): 35 to 1,062 s each on 4 vCPUs (AMD EPYC).", "single points in four functionals, with PBE0's charges and bond orders, in the DFT code, 2 runs (6 to 11 atoms): 49 to 83 s each on 4 vCPUs (AMD EPYC).", "PBE0 single points without and with spin–orbit coupling, in the DFT code (17 atoms): 12 s on 8 vCPUs (AMD EPYC).", "CCSD(T) in a triple-zeta basis, and MP2 in a quadruple-zeta one, in the DFT code (17 atoms): 406 s on 32 vCPUs (AMD EPYC).", "PBE0 single points without and with spin–orbit coupling, in the DFT code, 2 runs (6 to 11 atoms): 33 to 39 s each on 4 vCPUs (AMD EPYC).", "CCSD(T) in a triple-zeta basis, and MP2 in a quadruple-zeta one, in the DFT code, 2 runs (6 to 11 atoms): 95 to 428 s each on 8 vCPUs (AMD EPYC).", "PBE0-D3(BJ) single points of the two unrelaxed fragments, in the DFT code (6 atoms): 15 s on 4 vCPUs (AMD EPYC)."]}